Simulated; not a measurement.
{"material": "amorphous Si₃₀Ta₂₆Hf₂₅Ti₁₉ oxide", "family": "amorphous high-κ oxides", "design": {"base": "Hf", "second": "Ti", "second_percent": 19, "third": "Si", "third_percent": 30, "fourth": "Ta", "fourth_percent": 26, "nitrogen": 0}, "nominal_atomic_percent": {"Hf": 7.99, "O": 68.05, "Si": 9.58, "Ta": 8.31, "Ti": 6.07}, "method": "One cell of this glass, which learned potentials quenched from the melt and DFT then relaxed. One cell's values scatter about the glass's. Springs kept the hot anions from pairing. So fast a quench leaves more disorder than a real glass has, and the composition may really crystallise or unmix. VASP then calculated the cells in r²SCAN+rVV10 at one k-point, without spin. A cell counts as relaxed if no force is over 0.15 eV/Å. A learned potential proposes how the ions follow a strain or a field, and directions in which it slides are pinned. That can leave one cell's modulus a fifth too high. The moduli are Voigt's averages, an upper bound. Neighbours are counted within 1.32 times the cation's usual distance to its three nearest anions, and their means are over the cations. The mean bond length averages each kind of bond's median. The formation energy is from the elements' crystals and molecules, whose runs had their own cutoff and k-meshes, with no correction. The electrons' responses are plain r²SCAN's. The spectrum is of independent electrons on a finer mesh, with the empty bands raised by HSE06's shift. Tauc's line is fitted where α is 30,000 to 200,000 per cm, and no gap is given where it ends well below the cells' lowest transitions. The index is at 633 nm, from ε∞ in a finite field, with that spectrum's dispersion.", "check_against_measurements": {"summary": "Against measurements on dense films and bulk glasses of oxides and oxynitrides, this method's mean error, and its root-mean-square error in a change, were: density 1% low and 5% (45 cases); Young's modulus 18% low and 21% (29 cases); index 1% high and 3% (34 cases); dielectric constant κ 3% low and 37% (76 cases); Tauc gap 13% low and 23% (31 cases, and 1 with no value). Over amorphous materials of all sorts, they were 1% high and 2% for 50 bond lengths, and 1% high and 13% for 53 coordination numbers. No formation energy or thermal conductivity was compared.", "properties": {"density": {"bar": "met", "least_change_taken_as_resolved": "12%"}, "Young's modulus": {"bar": "missed, with an error in a change of 21% (23% among films), against a bar of 11% and 64% for predicting no change", "least_change_taken_as_resolved": "26%"}, "refractive index": {"bar": "missed, with an error in a change of 4.1% among films, against a bar of 3.5% and 19% for predicting no change", "least_change_taken_as_resolved": "7%"}, "dielectric constant κ": {"bar": "missed, with an error in a change of 37% (45% among films), against a bar of 15% and 90% for predicting no change", "least_change_taken_as_resolved": "57%"}, "Tauc gap": {"bar": "missed, with an error in a change of 23%, against a bar of 9% and 39% for predicting no change", "least_change_taken_as_resolved": "26%"}, "mean bond length": {"bar": "missed, with an error in a change of 2.7% among films, against a bar of 2% and 22% for predicting no change", "least_change_taken_as_resolved": "4%"}, "mean coordination number": {"bar": "missed, with an error in a change of 13% (15% among films), against a bar of 10% and 69% for predicting no change", "least_change_taken_as_resolved": "17%"}}}, "atoms_in_the_cell": {"Hf": 8, "O": 66, "Si": 9, "Ta": 8, "Ti": 6}, "density_g_per_cm3": 5.97, "mean_coordination": 5.29, "mean_bond_length_angstrom": 1.932, "formation_energy_ev_per_atom": -3.22, "static_dielectric_constant": 13.43, "refractive_index": 1.979, "tauc_gap_ev": 4.538, "electronic_dielectric_constant": 3.782, "hse06_gap_between_levels_at_gamma_ev": 4.123, "failures": ["It gave no elastic constants. They came out unstable, which this method's noise can cause."], "structure_from_the_learned_potential": {"cubic_cell_side_angstrom": 10.788, "positions_angstrom": {"Hf": [[6.11, 10.73, 2.615], [1.094, 9.976, 0.192], [10.197, 4.374, 4.785], [10.6, 8.343, 5.328], [2.759, 10.569, 6.195], [1.089, 7.162, 8.99], [4.078, 2.829, 7.277], [7.459, 7.099, 6.214]], "O": [[10.437, 5.886, 8.808], [8.399, 4.266, 8.004], [2.672, 2.003, 5.744], [4.066, 4.095, 10.398], [0.609, 7.751, 0.334], [5.093, 6.055, 8.957], [0.765, 9.225, 9.006], [9.726, 1.399, 7.468], [3.057, 9.458, 10.351], [1.871, 6.804, 7.188], [8.485, 5.471, 5.328], [8.972, 7.631, 10.504], [1.893, 1.594, 3.286], [4.279, 9.16, 6.313], [6.038, 10.034, 4.621], [9.39, 2.686, 0.734], [10.078, 5.34, 0.594], [8.447, 3.045, 5.077], [0.349, 6.314, 5.006], [5.608, 3.476, 8.396], [1.624, 4.143, 4.509], [2.258, 0.994, 0.129], [6.081, 1.682, 3.55], [3.253, 10.347, 4.269], [1.043, 3.421, 0.692], [5.563, 9.874, 0.741], [8.755, 10.172, 9.238], [3.256, 6.944, 4.642], [4.934, 8.717, 2.757], [5.909, 7.398, 5.001], [10.7, 3.197, 8.954], [7.571, 0.656, 1.344], [4.74, 1.343, 9.896], [4.107, 0.578, 2.072], [10.767, 0.795, 9.913], [9.074, 0.696, 3.69], [6.201, 4.347, 3.602], [7.384, 0.861, 6.349], [6.484, 8.103, 10.202], [3.865, 3.226, 3.573], [10.528, 9.311, 3.589], [10.187, 4.041, 2.852], [7.393, 1.906, 9.839], [5.588, 2.94, 5.893], [4.459, 6.555, 0.68], [9.57, 7.183, 2.282], [1.865, 9.983, 2.038], [6.99, 7.104, 2.2], [0.053, 4.254, 6.807], [6.292, 5.44, 6.581], [6.95, 8.99, 7.272], [7.723, 6.763, 8.224], [2.265, 2.575, 8.416], [8.526, 7.857, 4.591], [9.801, 8.357, 7.366], [3.344, 4.55, 6.522], [5.567, 2.972, 1.442], [4.522, 0.715, 7.111], [2.526, 6.154, 9.782], [6.869, 4.556, 10.315], [1.485, 9.099, 5.915], [10.033, 10.51, 1.253], [0.001, 2.251, 5.373], [9.811, 10.261, 5.961], [8.049, 9.377, 2.613], [1.18, 0.457, 7.38]], "Si": [[5.376, 3.03, 3.032], [2.48, 2.761, 4.269], [10.366, 3.89, 1.263], [2.71, 0.228, 2.891], [9.963, 4.475, 8.218], [9.518, 10.229, 2.763], [10.033, 6.948, 0.74], [4.016, 5.681, 10.097], [8.254, 7.778, 2.985]], "Ta": [[9.103, 1.231, 5.527], [10.261, 10.223, 7.947], [6.872, 4.123, 5.338], [2.226, 5.808, 5.68], [5.725, 2.981, 10.346], [5.994, 10.388, 6.444], [8.741, 1.081, 10.769], [5.635, 7.904, 1.119]], "Ti": [[6.701, 5.13, 8.614], [4.51, 8.345, 4.592], [7.938, 8.306, 9.205], [1.283, 2.305, 10.069], [0.633, 2.304, 7.22], [4.003, 0.053, 0.142]]}}, "structure_relaxed_by_dft": {"cubic_cell_side_angstrom": 10.754, "positions_angstrom": {"Hf": [[6.099, 10.7, 2.611], [1.091, 9.94, 0.181], [10.159, 4.365, 4.764], [10.569, 8.316, 5.291], [2.757, 10.538, 6.185], [1.083, 7.131, 8.971], [4.064, 2.821, 7.281], [7.455, 7.102, 6.215]], "O": [[10.377, 5.878, 8.781], [8.358, 4.25, 7.933], [2.66, 1.992, 5.731], [4.061, 4.049, 10.362], [0.63, 7.73, 0.349], [5.071, 6.049, 8.951], [0.753, 9.182, 8.968], [9.688, 1.399, 7.447], [3.049, 9.415, 10.278], [1.844, 6.791, 7.164], [8.455, 5.478, 5.304], [8.963, 7.641, 10.494], [1.871, 1.576, 3.27], [4.271, 9.13, 6.312], [6.021, 10.012, 4.614], [9.386, 2.667, 0.701], [10.042, 5.326, 0.59], [8.427, 3.05, 5.073], [0.342, 6.293, 4.967], [5.608, 3.478, 8.373], [1.606, 4.124, 4.49], [2.254, 0.987, 0.142], [6.073, 1.676, 3.554], [3.241, 10.312, 4.263], [1.07, 3.435, 0.708], [5.541, 9.827, 0.736], [8.729, 10.157, 9.204], [3.25, 6.918, 4.624], [4.913, 8.696, 2.755], [5.913, 7.386, 4.978], [10.654, 3.188, 8.927], [7.534, 0.652, 1.306], [4.742, 1.323, 9.841], [4.102, 0.579, 2.064], [0.004, 0.784, 9.862], [9.025, 0.719, 3.651], [6.183, 4.349, 3.601], [7.356, 0.876, 6.334], [6.459, 8.057, 10.18], [3.849, 3.211, 3.559], [10.503, 9.3, 3.563], [10.142, 4.012, 2.84], [7.384, 1.9, 9.757], [5.554, 2.945, 5.879], [4.413, 6.508, 0.705], [9.549, 7.163, 2.296], [1.882, 9.923, 2.014], [6.959, 7.062, 2.212], [0.07, 4.248, 6.784], [6.27, 5.46, 6.584], [6.932, 8.969, 7.275], [7.717, 6.744, 8.225], [2.25, 2.554, 8.396], [8.499, 7.862, 4.589], [9.742, 8.316, 7.314], [3.314, 4.527, 6.516], [5.568, 2.949, 1.439], [4.5, 0.728, 7.102], [2.491, 6.077, 9.75], [6.875, 4.539, 10.298], [1.475, 9.076, 5.902], [9.998, 10.477, 1.226], [0.009, 2.235, 5.359], [9.777, 10.232, 5.927], [8.015, 9.349, 2.6], [1.172, 0.451, 7.36]], "Si": [[5.367, 3.026, 3.03], [2.464, 2.743, 4.252], [10.34, 3.876, 1.253], [2.706, 0.217, 2.874], [9.92, 4.466, 8.183], [9.481, 10.209, 2.74], [10.017, 6.931, 0.755], [3.988, 5.642, 10.085], [8.22, 7.749, 2.985]], "Ta": [[9.067, 1.236, 5.493], [10.235, 10.187, 7.9], [6.846, 4.131, 5.341], [2.208, 5.784, 5.661], [5.739, 2.956, 10.312], [5.971, 10.365, 6.441], [8.721, 1.061, 10.697], [5.6, 7.86, 1.127]], "Ti": [[6.673, 5.134, 8.602], [4.501, 8.316, 4.585], [7.912, 8.288, 9.19], [1.289, 2.302, 10.062], [0.625, 2.3, 7.211], [4.0, 0.035, 0.125]]}}, "run_times": ["melt and quench on the learned potential PET-MAD-S 1.6 (with VASP's single points, to correct its pressure), 6 runs (97 to 100 atoms): 5,019 to 12,192 s each on 4 vCPUs (AMD EPYC, Intel Xeon).", "r²SCAN+rVV10 relaxation in VASP, 6 runs (97 to 100 atoms): 494 to 3,596 s each on 16 vCPUs (AMD EPYC, Intel Xeon).", "r²SCAN response to a field in VASP, 4 runs (97 to 100 atoms): 1,080 to 2,137 s each on 16 vCPUs (AMD EPYC, Intel Xeon).", "r²SCAN+rVV10 force constants in VASP, 4 runs (97 to 100 atoms): 619 to 764 s each on 16 vCPUs (AMD EPYC, Intel Xeon).", "r²SCAN+rVV10 elastic constants in VASP, 5 runs (97 to 100 atoms): 1,121 to 1,490 s each on 16 vCPUs (AMD EPYC, Intel Xeon).", "HSE06 levels in VASP, 4 runs (97 to 100 atoms): 220 to 400 s each on 16 vCPUs (AMD EPYC).", "r²SCAN optical spectrum in VASP, 4 runs (97 to 100 atoms): 636 to 907 s each on 16 vCPUs (AMD EPYC, Intel Xeon).", "r²SCAN+rVV10 elastic constants in VASP, with no result: 1,452 s on 16 vCPUs (AMD EPYC)."]}